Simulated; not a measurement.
{"defect": "a dangling bond on Si, backed by three Si", "passivant": "SH", "place": "0.9 Å into the Si from interface 1, the upper (001) face of Si under Al₂O₃", "stack": "Al₂O₃ on Si(001)", "series": ["one dangling bond's passivants (at H108, a dangling bond on Si, backed by three Si) in a stack of Al₂O₃ on Si(001), by the passivant", "SH on the dangling bonds in a stack of Al₂O₃ on Si(001)"], "model": "The clean cell has 255 atoms and is 10.9 × 10.9 Å in the plane. It repeats 17 Å of Si and 15 Å of amorphous Al₂O₃, with no vacuum. The cell is a periodic stack of 17 Å of Si(001), at its own r²SCAN lattice in the plane, and 15 Å of amorphous Al₂O₃, of about 3.2 g/cm³. The channel's two faces have 24 Si–O and 4 Si–H bonds, and 2 Si–Si between their own atoms. The film has just enough oxygen to close every shell. The learned potentials NEP89 and PET-MAD melted the film and cooled it over about 110 ps, with restraints that kept the faces' chosen bonds, the layers and a small dipole, and kept it from crystallising. It was chosen from several such quenches for a clean gap and a weak field in the channel, in r²SCAN. r²SCAN made and undid 12 defects in it, to let it settle, and relaxed its atoms and its period. A real interface has many local structures, and this is only one model. The disorder of so small a cell leaves a built-in field of about 0.7 V/nm in the film, in HSE06, which shifts its levels with depth.", "method": "Plane-wave PAW DFT in our DFT code, with waves that fade out about a cutoff of 510 eV and end at 561, the one k-point (¼, ¼, ¼) and 0.01 eV of Gaussian smearing. The meta-GGA r²SCAN and the screened hybrid HSE06 each relaxed all the atoms, at a fixed lattice. The learned potential PET-MAD, which knows no charge, relaxed 12 starts of the bare defect and 50 with the passivant, and proposed their forms. Rough neutral single points, and then the relaxed states' orbitals, suggested which charges could be stable with the Fermi level between about -1.6 and 2.7 eV on HSE06's scale below. No charge past ±4 was tried, nor past ±2 in a cell that differs from the clean one only by an O atom or an added H. r²SCAN relaxed the likeliest forms, and any that were built by rule, with the charge +1, 0 or −1 when bare and 0 with the passivant. In each charge that the passivated one held, it also relaxed any new form among the lowest two that another learned potential found from those forms and 32 or more distortions. For the passivated defect that search had two rounds, whose starts and forms are counted together, repeats included. The second had more and other distortions, and handed up to twice as many forms to r²SCAN. HSE06 relaxed the lowest of them, and further starts. Each charge's lowest state was then solved again with a free spin and a search for lower electronic states. A charge counts only if it stays at the defect, and its periodic images are removed by this study's own solution of Komsa and Pasquarello's model for layered dielectrics. The single points are only of the charges that HSE06 holds. So small a cell can't show a shallow level. A layer's band edges are calculated apart, in the same functional on a k-mesh, and lined up by the potential at its inner atoms. They are the bulk material's, and lack a thin layer's confinement, though a monolayer's are those of the lone sheet. A crystal's have r²SCAN's shift from spin–orbit coupling, which nothing else has, and a glass's lie in the tails of its bands. No energy has vibrations or temperature.", "known_errors": "Against 10 measured activation energies of H₂'s reaction with dangling bonds and of the H's loss, with zero-point terms, HSE06 was 0.35 eV off on average (16% of their size). That missed our marks, but beat predicting no change between like cases. The others' mean misses were: HISS 0.36 eV (17%), r²SCAN 0.39 eV (18%). At the Si and Ge of a channel, its barriers counted from H₂ in the gas were on average 0.33 eV too low (21%), and its energies to free an H atom 0.48 eV too high (18%). Some of the measured barriers count from H₂ dissolved in the oxide, which could move that first error by 0.1 eV (6%) either way. Those are all in Si, SiGe, SiC or SiO₂, and no other material's, passivant's or step's energy was checked. r²SCAN's anharmonic X–H stretches were on average 2.6% from 12 measured ones, some of them on free surfaces. That failed our check, as it did no better between like cases than predicting no change. Against 10 measured levels of dangling bonds at Si and SiC under SiO₂, HSE06 was 0.58 eV off on average (28% of the gap). That failed our check, as it did no better between like cases than predicting no change. On Si its +1/0 levels were on average 0.31 eV too low (28%), and its 0/−1 levels 0.13 eV too high (12%). On SiC those of a C adatom over a second-layer C, which may not be the measured centre, were 2.01 eV too high (62%). Against 46 measured levels of main-group defects in bulk crystals, placed in the middle of such stacks' channels, HSE06 gave a value for 43, and was 0.13 eV off on average (7% of the gap). That missed our marks, but beat predicting no change between like cases. Against 24 measured levels of transition metals placed likewise, HSE06 was 0.18 eV off on average (13% of the gap). That passed our check. Against 9 measured levels in insulators, which are less surely assigned, HSE06 gave a value for 7, and was 0.54 eV off on average (8% of the insulator's calculated gap), mostly too low. That missed our marks, but beat predicting no change between like cases. Against 36 measured valence offsets at insulators, HSE06 was 0.73 eV off on average (36% of their size), mostly too low. That missed our marks, but beat predicting no change between like cases. HSE06's isotropic hyperfine couplings were a median of 22% from 9 measured ones. That missed our marks, but beat predicting no change between like cases. This stack's HSE06 barrier for holes from Si into amorphous Al₂O₃, as a mean over its interfaces, is 0.44 eV (14%) under the median of 4 laboratories' measurements, which span 0.8 eV. This stack's HSE06 barrier for electrons from the valence edge of Si into amorphous Al₂O₃, as a mean over its interfaces, is 0.74 eV (22%) under the median of 2 laboratories' measurements. A 4×4 k-mesh moved r²SCAN's formation energies of seven defects by up to 0.03 eV (about 1%) in a stack on Si that is 12 Å wide, and a Si vacancy's by 0.18 eV (about 5%) in one of 11 Å. The search for forms had one round unless the method says two, and it can miss a lower one, above all in a glass. After one round, a harder search put some charge over 0.1 eV lower in r²SCAN in 18 of 70 random defects, by 0.55 eV on average (19% of those formation energies) and up to 1.3. After two, a third round did so in 8 of 50 others, by 0.47 eV on average (23% of those formation energies) and up to 1.0. A state with fewer than two unpaired electrons had our DFT code's light search for lower electronic states, and its standard one lowered none of 180 such states. In 139 defects, VASP's r²SCAN levels on the same structures differed by 0.02 eV on average (0.8% of the first layer's HSE06 gap). In 73 cases drawn at random, a wider search from another seed found a passivated form over 0.1 eV lower in r²SCAN for 21, by up to 3.44 eV (74% of its binding energy). In 69 cases, VASP's r²SCAN binding energy on the same structures differed by 0.03 eV on average (0.5%).", "notes": ["The stack was built round an H atom at this site, so a larger passivant may have less room than one that was there as the insulator grew.", "In each charge the search preferred forms in which the passivant stays as a cap on that atom. One with other bonds can be lower.", "In HSE06 the passivant isn't only a cap, as it also bonds to other atoms: in charge 0, Al127. Such a charge's energies aren't those of one bond.", "With the passivant: No other charge was run, as no form had an orbital at the defect that could take one in that range. This cell can't show a shallow level.", "With the passivant: The defect may have further levels in its own layer's wider gap, since a charge whose orbital lies in the bands of Si can't be kept on it here."], "conventions": "Edges, levels and orbitals count from each functional's own valence edge of Si, where that layer comes nearest to the bare defect. A built-in field makes that edge vary with depth, which moves any energy that changes the charge. A binding energy is what it takes to remove the passivant, and a reaction energy is negative where passivation gives energy off. A solid element has its r²SCAN structure, a dense k-mesh, and no spin unless it's Cr, Mn, Fe, Co or Ni. An energy at an edge or at mid-gap has the Fermi level there in Si, and each defect in its lowest held charge. Atoms keep their numbers in the clean stack, added ones follow those, and z runs across the layers. Each near atom is at its periodic image nearest the defect, so a bond may cross the cell's edge. An IAO charge is an atom's charge in our DFT code's intrinsic atomic orbitals.", "band_edges_eV": {"HSE06": {"Si": {"valence": 0.0, "conduction": 1.13}, "amorphous Al₂O₃": {"valence": -2.19, "conduction": 3.25}}, "HISS": {"Si": {"valence": 0.0, "conduction": 1.41}, "amorphous Al₂O₃": {"valence": -2.62, "conduction": 3.89}}, "TASK": {"Si": {"valence": 0.0, "conduction": 1.0}, "amorphous Al₂O₃": {"valence": -1.85, "conduction": 4.27}}, "r²SCAN": {"Si": {"valence": 0.0, "conduction": 0.76}, "amorphous Al₂O₃": {"valence": -1.59, "conduction": 2.78}}, "G₀W₀ from HSE06, in the bulk crystal, on HSE06's scale, with no like correction to the defect's levels": {"known_error": "G₀W₀'s edges aren't shown to be better than the hybrids'. It has no vertex terms or vibrations, its gap of Si is 1.41 eV, or 26% over the 1.12 measured at room temperature, and a start from r²SCAN made seven crystals' gaps 6 to 15% narrower.", "Si": {"valence": -0.55, "conduction": 0.86}}}, "binding_energy_eV": {"against a free SH radical": {"with both in charge 0": {"HSE06": 1.7, "HISS": 1.7, "r²SCAN": 1.77}, "at the valence edge": {"HSE06": 1.65, "HISS": 1.53, "r²SCAN": 1.77}, "at mid-gap": {"HSE06": 1.7, "HISS": 1.7, "r²SCAN": 1.77}, "at the conduction edge": {"HSE06": 1.16, "HISS": 1.17, "r²SCAN": 1.39}}}, "reaction_energy_at_mid-gap_eV": {"exchanging atoms with orthorhombic S₈ and H₂ molecules": {"HSE06": -0.35, "HISS": -0.47, "r²SCAN": -0.33}, "from H₂S, giving off 1/2 H₂": {"HSE06": 0.08, "HISS": 0.03, "r²SCAN": -0.05}}, "effect on the gap of Si": {"bare, it has a deep level in the gap; with the passivant, it is neutral across the gap": ["HSE06", "HISS", "r²SCAN"]}, "lowest_held_charges_as_the_Fermi_level_rises_through_that_gap": {"bare": {"HSE06": ["+1", "0", "−1"], "HISS": ["+1", "0", "−1"], "TASK": ["0", "−1"], "r²SCAN": ["0", "−1"]}, "passivated": {"HSE06": ["0"], "HISS": ["0"], "r²SCAN": ["0"]}}, "charge_transition_levels_eV": {"bare": {"+1/0": {"HSE06": 0.05, "HISS": 0.17, "TASK": -0.16, "r²SCAN": -0.2}, "0/−1": {"HSE06": 0.59, "HISS": 0.87, "TASK": 0.46, "r²SCAN": 0.38}}, "passivated": "No deep level was found."}, "agreement_of_the_functionals": {"spread_of_the_binding_energy_at_mid-gap": "0.07 eV, or 4% of HSE06's binding energy", "all_give_the_reaction_with_the_elements_one_sign": true, "all_give_one_effect_on_the_gap": true}, "bare_at_mid-gap_in_HSE06": [{"charge": "0", "net_spin_moment_mu_B": 1, "atoms": [{"atom": "Si97", "bonds_angstrom": {"Si91": 2.3, "Si94": 2.311, "Si98": 2.374}, "bond_angles_degrees": [106.4, 109.3, 120.7], "iao_charge": -0.02, "iao_charge_in_the_clean_stack": 0.07}], "largest_move_of_a_host_atom_angstrom": {"within 5 Å": 0.16, "beyond": 0.05}, "hirshfeld_spins": {"Si97": 0.46}, "hyperfine_couplings_MHz": [{"atom": "Si97", "isotope": "Si-29", "isotropic": -177.2, "principal_values": [-306.4, -113.3, -111.9]}, {"atom": "O216", "isotope": "O-17", "isotropic": -36.9, "principal_values": [-51.9, -29.6, -29.2]}, {"atom": "Si98", "isotope": "Si-29", "isotropic": -29.4, "principal_values": [-39.1, -25.6, -23.6]}, {"atom": "Al127", "isotope": "Al-27", "isotropic": 11.4, "principal_values": [9.0, 9.0, 16.2]}], "localised_orbitals": [{"eV": -0.29, "spin": "up", "filling": 1.0, "share_on_the_near_atoms": 0.63, "largest_shares": {"Si97": 0.28}}, {"eV": 1.05, "spin": "down", "filling": 0.0, "share_on_the_near_atoms": 0.71, "largest_shares": {"Si97": 0.32, "Si98": 0.06}}], "included_correction_for_periodic_images_eV": 0.0}], "passivated_in_HSE06": [{"charge": "0", "net_spin_moment_mu_B": 0, "atoms": [{"atom": "S256", "bonds_angstrom": {"H257": 1.343, "Si97": 2.138, "Al127": 2.431}, "bond_angles_degrees": [97.6, 98.3, 98.9], "iao_charge": -0.08}, {"atom": "H257", "bonds_angstrom": {"S256": 1.343}, "iao_charge": 0.14}, {"atom": "Si97", "bonds_angstrom": {"S256": 2.138, "Si91": 2.299, "Si94": 2.302, "Si98": 2.379}, "bond_angles_degrees": [96.2, 101.0, 107.3, 109.1, 109.8, 130.9], "iao_charge": 0.14, "iao_charge_in_the_clean_stack": 0.07}], "new_bonds_angstrom": {"Si97–S256": 2.14, "Al127–S256": 2.43, "Al137–O216": 2.04, "S256–H257": 1.34}, "largest_move_of_a_host_atom_angstrom": {"within 5 Å": 0.53, "beyond": 0.13}, "included_correction_for_periodic_images_eV": 0.0, "near_atoms_angstrom": {"S256": [0.14, -0.57, 0.52], "H257": [-0.9, 0.24, 0.8], "Si97": [0.76, 0.34, -1.31], "Si94": [-1.17, 1.43, -1.94], "Al127": [1.81, 0.43, 1.96], "O205": [0.6, 1.72, 2.43], "O245": [-1.92, 0.35, 2.36], "O109": [2.3, 1.98, 0.81], "Si91": [1.78, -1.53, -2.18], "Si98": [2.39, 2.0, -0.84], "O216": [2.15, -1.33, 2.16], "O115": [-2.23, -2.42, 1.1], "Si102": [-2.7, 2.45, -0.3], "Al249": [-2.04, -1.56, 2.66], "Al169": [-0.85, 1.35, 3.35], "O139": [-0.42, -1.52, 3.42], "O107": [-3.66, 1.09, 0.17], "O113": [-2.39, 3.08, 1.13], "Al202": [-3.67, 0.61, 2.11], "Si81": [0.21, 2.71, -3.35], "Si82": [3.19, -0.15, -3.38]}}], "hydrogen's_vibrations_in_r²SCAN": {"charge": "0", "stretches_with_only_that_bond's_atoms_moving_per_cm": [{"bond": "S256–H257", "length_angstrom": 1.348, "with_H": {"harmonic": 2563, "anharmonic_fundamental": 2436}, "with_D": {"harmonic": 1840, "anharmonic_fundamental": 1775}}]}, "higher_forms_with_the_passivant": {"charge 0": {"r²SCAN": [{"eV_higher": 0.11, "net_spin_moment_mu_B": 0, "new_bonds_angstrom": {"Si97–S256": 2.13, "S256–H257": 1.34}}]}}, "run_times": ["r²SCAN relaxation in our DFT code, 6 runs (254 to 255 atoms): 63 to 493 s each on 16 vCPUs (AMD EPYC, Intel Xeon).", "search of the defect's forms with the learned potential PET-MAD, 3 runs (254 to 256 atoms): 223 to 425 s each on 16 vCPUs (AMD EPYC, Intel Xeon).", "r²SCAN single point with a search for lower states in our DFT code, 4 runs (254 to 255 atoms): 123 to 473 s each on 16 vCPUs (AMD EPYC, Intel Xeon).", "r²SCAN rough single points on the proposed forms in our DFT code, 5 runs (254 to 256 atoms): 27 to 124 s each on 16 vCPUs (AMD EPYC, AMD EPYC 9755, Intel Xeon, Intel Xeon Platinum 8488C).", "HSE06 relaxation in our DFT code (255 atoms): 289 s on 16 vCPUs (AMD EPYC).", "HSE06 single point with a search for lower states in our DFT code (255 atoms): 433 s on 32 vCPUs (AMD EPYC).", "HSE06 relaxation in our DFT code, 3 runs (254 atoms): 13 to 22 s each on one H200.", "HSE06 single point with a search for lower states in our DFT code, 3 runs (254 atoms): 31 to 35 s each on one H200.", "HISS single point with a search for lower states in our DFT code, 3 runs (254 atoms): 47 to 60 s each on one H200.", "HISS single point with a search for lower states in our DFT code (255 atoms): 512 s on 32 vCPUs (AMD EPYC).", "TASK single point with a search for lower states in our DFT code, 4 runs (254 to 255 atoms): 87 to 494 s each on 16 vCPUs (AMD EPYC, Intel Xeon).", "r²SCAN relaxation in our DFT code, 7 runs (256 atoms): 11 to 17 s each on one H100.", "relaxations with a learned potential, and not DFT, 2 runs (256 atoms): 5 to 6 s each on one shared H100.", "r²SCAN single point with a search for lower states in our DFT code (256 atoms): 11 s on one H100.", "HSE06 relaxation in our DFT code, 2 runs (256 atoms): 16 to 21 s each on one H100.", "HSE06 single point with a search for lower states in our DFT code (256 atoms): 33 s on one H100.", "HISS single point with a search for lower states in our DFT code (256 atoms): 49 s on one H100.", "r²SCAN displacements of hydrogen in our DFT code (256 atoms): 295 s on 16 vCPUs (AMD EPYC 9755)."]}